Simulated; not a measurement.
{"title": "P₂(g) → P₂*, on Ge(001)-2×1", "sort": "adsorption of a growth species", "process": "epitaxy on Ge from the vapour, or its doping, pretreatment or contamination", "equation": "P₂(g) → P₂*", "surface": "Ge(001)-2×1: rows of dimers, eight to a cell. It is clean. In the equation, * marks a group on the surface.", "molecules": ["diphosphorus"], "series": [{"series": "adsorption of a growth species, as the crystal changes (reaction: P₂(g) → P₂*; face: (001)-2×1; cover: none)", "what_changes": "the crystal", "here": "Ge"}, {"series": "adsorption of a growth species, as the reaction changes (crystal: Ge; face: (001)-2×1; cover: none)", "what_changes": "the reaction", "here": "P₂(g) → P₂*"}], "method": {"slab": "The slab has 7 atomic layers, and was built at the bulk's r²SCAN+rVV10 lattice constants. Its lowest two layers are held, as is the underside's ending of H. The top's reconstruction and cover were chosen, and weren't tested against others. For this record DFT relaxed all but the 64 held atoms of the slab's 144 (Ge₁₁₂H₃₂), in a periodic cell of 16.00 by 16.00 Å at 90° (2.56 nm²) that is 25 Å high.", "dft": "Plane-wave PAW DFT in our DFT code, with a cutoff of 510 eV (around which the plane waves fade out), the single k-point (0.25, 0.25), Gaussian smearing of 0.02 eV and a dipole correction. Each gas is one molecule in a box, at the same cutoff. Structures were converged on r²SCAN+rVV10's own forces, to 0.03 eV/Å unless a doubt says otherwise, by our optimiser, in which a learned potential only chooses the next point. Each energy is then a single point with a search for lower electronic states, magnetic ones included. The values in HSE06-D3(BJ), rev-vdW-DF2 and RPBE are such single points on r²SCAN+rVV10's structures, and not those methods' own minima or saddles. RPBE has no dispersion term, so can put a state that dispersion binds, as it does a large adsorbed molecule, far too high.", "search": "Where a state's sites or forms were searched, that was done with the potential PET-MAD (PET-MAD-S 1.6, learned from r²SCAN without spin), with D3(BJ) added. DFT relaxed the lowest few, and its lowest is given, passing over any that were seen to have split or swapped atoms. A lower form may exist."}, "known_errors": ["This sort of step hasn't been checked against measurements. Where 17 of our saddles' energies from the gas were set against experiments, mostly for small molecules on silicon and metals, r²SCAN+rVV10 was off by 0.38 eV on average (70% of their mean size), and too low in 16. On the same structures the error was 0.30 eV (55%) in rev-vdW-DF2, 0.28 eV (51%) in RPBE.", "On our structures, mostly of non-metals, VASP's single points repeated 133 of r²SCAN+rVV10's barriers to 0.008 eV on average (1% of their mean size), and 159 reaction energies to 0.012 eV (1%). A finer k-mesh moved such values by under 0.01 eV on average (under 1%), and by 0.17 eV at most.", "Energies are electronic ones, extrapolated to no smearing, with no zero-point, thermal or entropy terms and no spin–orbit coupling. They hold for this slab and coverage, and the slab's size wasn't varied for this case."], "values": [{"quantity": "adsorption energy", "definition": "The energy with the molecule in the lowest place that was found, less that of the surface and the molecule apart, so it's negative where it binds. No path from the gas was calculated.", "eV": {"r²SCAN+rVV10": -2.56, "HSE06-D3(BJ)": -2.56, "rev-vdW-DF2": -2.0, "RPBE": -1.42}, "agreement": "The slab's 3 methods with dispersion agree on the sign, and span 0.56 eV, or 22% of r²SCAN+rVV10's value. RPBE, without dispersion, has the same sign as r²SCAN+rVV10."}], "states": {"about": "All of these are r²SCAN+rVV10's, unless a key names another method. An atom's number is its place in the cell, and a bonded neighbour is any atom within about 1.3 times the sum of the covalent radii, which at a saddle can be a mere contact. Bader's charges are left out where their basins were doubtful, and on a slab with covalent bonds between like atoms, where their signs can mislead. Löwdin's are on another scale, and are too positive by the electrons that their orbitals miss, as their mean shows. A slab's gap and edges are those of the whole thin slab at its k-points, surface states and underside included, so they aren't the material's own. Those points omit Γ, so they can overstate even the slab's gap, and serve only to compare states. Where a molecule has no bound empty level, its LUMO is a state of its box. The dipole is the whole cell's, and is positive where its positive end is on top.", "each": [{"state": "the surface", "formula": "Ge₁₁₂H₃₂", "forms_relaxed_by_dft": 2, "loewdin_charges_e": {"mean of all atoms": 0.03}, "gap_eV": {"r²SCAN+rVV10": 0.72, "HSE06-D3(BJ)": 1.07}, "band_edges_from_the_vacuum_eV": {"r²SCAN+rVV10": {"highest_filled": -5.14, "lowest_empty": -4.41}, "HSE06-D3(BJ)": {"highest_filled": -5.23, "lowest_empty": -4.15}}, "dipole_e_Å": -0.1}, {"state": "P₂ in the gas", "formula": "P₂", "bonded_neighbours_Å": {"P1": "P2 1.89", "P2": "P1 1.89"}, "loewdin_charges_e": {"P1": 0.09, "P2": 0.09, "mean of all atoms": 0.09}, "homo_lumo_gap_eV": {"r²SCAN+rVV10": 4.07, "HSE06-D3(BJ)": 4.73}}, {"state": "P₂ on the surface", "formula": "Ge₁₁₂P₂H₃₂", "forms_relaxed_by_dft": 8, "bonded_neighbours_Å": {"P145": "P146 2.21, Ge7 2.41, Ge8 2.45", "P146": "P145 2.21, Ge12 2.41, Ge11 2.45"}, "loewdin_charges_e": {"P145": 0.0, "P146": 0.0, "mean of all atoms": 0.03}, "gap_eV": {"r²SCAN+rVV10": 0.52, "HSE06-D3(BJ)": 0.85}, "band_edges_from_the_vacuum_eV": {"r²SCAN+rVV10": {"highest_filled": -5.03, "lowest_empty": -4.51}, "HSE06-D3(BJ)": {"highest_filled": -5.13, "lowest_empty": -4.27}}, "dipole_e_Å": -0.28, "positions_Å": "Ge7 8.83 4.14 15.16; Ge8 11.29 4.08 15.20; Ge11 8.71 7.92 15.20; Ge12 11.17 7.86 15.16; P145 10.01 4.90 17.12; P146 9.99 7.10 17.12"}]}, "run_times": ["relaxations with the learned potential PET-MAD and D3(BJ) (146 atoms): 559 s on 8 vCPUs (AMD EPYC).", "r²SCAN+rVV10 relaxation in our DFT code, with the learned potential PET-MAD choosing the steps, 10 runs (144 to 146 atoms): 104 to 444 s each on 16 vCPUs (AMD EPYC, Intel Xeon).", "r²SCAN+rVV10 single point in our DFT code, with a search for lower electronic states, 10 runs (144 to 146 atoms): 188 to 1,189 s each on 16 vCPUs (AMD EPYC, AMD EPYC 9755, Intel Xeon, Intel Xeon 6975P-C).", "rev-vdW-DF2 single point in our DFT code, with a search for lower electronic states, 2 runs (144 to 146 atoms): 129 to 316 s each on 16 vCPUs (AMD EPYC, Intel Xeon).", "RPBE single point in our DFT code, with a search for lower electronic states, 2 runs (144 to 146 atoms): 130 to 158 s each on 16 vCPUs (AMD EPYC).", "HSE06-D3(BJ) single point in our DFT code, with a search for lower electronic states (144 atoms): 38 s on one H200.", "r²SCAN+rVV10 relaxation of a molecule in our DFT code, with the learned potential PET-MAD choosing the steps (2 atoms): 28 s on 8 vCPUs (AMD EPYC).", "r²SCAN+rVV10 single point of a molecule in our DFT code, with a search for lower electronic states (2 atoms): 30 s on 8 vCPUs (AMD EPYC).", "rev-vdW-DF2 single point of a molecule in our DFT code, with a search for lower electronic states (2 atoms): 19 s on 8 vCPUs (AMD EPYC).", "RPBE single point of a molecule in our DFT code, with a search for lower electronic states (2 atoms): 9 s on 8 vCPUs (AMD EPYC).", "HSE06-D3(BJ) single point of a molecule in our DFT code, with a search for lower electronic states (2 atoms): 15 s on 8 vCPUs (AMD EPYC).", "ωB97M-V single point of a molecule in our DFT code, with a search for lower electronic states (2 atoms): 36 s on 8 vCPUs (AMD EPYC).", "a run of our DFT code that needed more memory (146 atoms): 677 s on 16 vCPUs (Intel Xeon 6975P-C).", "HSE06-D3(BJ) single point in our DFT code, with a search for lower electronic states (146 atoms): 1,460 s on 32 vCPUs (AMD EPYC 9755)."]}